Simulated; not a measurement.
{"formula": "PrTiGe", "space_group": "P4/nmm", "property": "a calculation that gave no result", "of": {"calculation": "the Raman spectrum"}, "method": {"name": "the Raman spectrum, for the crystal as relaxed in r²SCAN", "program": "our DFT code"}, "notes": ["The remaining notes are on the crystal's structure and ground state.", "Pr is calculated as trivalent, with its 4f electrons held in the core, so their moment and levels are left out. Its PAW file is pslibrary's, regenerated with an added f projector that was set by agreement with VASP.", "r²SCAN can give a metal moments that are too large, or that the real one lacks, and can choose the wrong order."], "caution": "The crystal's structure or ground state is in some doubt; see the notes after the results.", "structure": {"origin_choice": 2, "cell": {"a": 4.127, "c": 8.15}, "sites": [["Pr", "2c", 0.25, 0.25, 0.3485], ["Ti", "2a", 0.75, 0.25, 0], ["Ge", "2c", 0.25, 0.25, 0.7816]], "relaxed_in": "r²SCAN", "starting_structure": "a measured one from the Crystallography Open Database"}, "ground_state": {"method": "r²SCAN", "program": "our DFT code", "energy_above_hull_meV_per_atom": 5, "magnetic_order_without_4f_moments": "antiferromagnetic"}, "notes_on_the_results": {"notes": ["The electrons, or their response, did not reach self-consistency.", "The remaining notes are on the crystal's structure and ground state.", "The crystal lies 5 meV per atom above another structure of this formula, one built by analogy in space group I4/mmm.", "In its magnetic order, a distortion shifts atoms by up to 0.06 Å, which is averaged out in the structure that is given."]}, "run_times": {"this_calculation": ["Our DFT code, r²SCAN finite-difference Γ-point phonons with their ground state, with its SCF unconverged, 2 runs (24 atoms, 180 k-points, spin-polarised): 3.3 to 5.8 h each on 16 vCPUs (Intel Xeon)."]}}